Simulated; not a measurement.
{"formula": "BaMgAu", "space_group": "P4/nmm", "property": "relaxed structure and formation energy", "method": {"name": "r²SCAN", "program": "our DFT code", "known_error": "On alloys and other crystals with few anions or none in our tests, it missed measured formation enthalpies by 0.05 eV per atom and volumes by 1.5% on average. Its competing phases and elements may have used any of our builds. Put on one zero, their energies agreed within 0.13 meV per atom in nine of ten, but about one magnetic run in fifty ended in another state."}, "notes": ["A learned potential took the relaxation's first steps, and DFT finished it. No distortion of lower symmetry was looked for, except any that an order of spins or orbitals brings, so the crystal may be unstable against one.", "The values with spin–orbit coupling rest on a further run, with no atom moved. All the others leave it out. In our tests on six compounds, our DFT code and VASP differed by 0.01 eV per atom on average in the coupling's effect on the formation energy.", "The hull is built from a list of measured and predicted phases of these elements, in the same method. Most of those were relaxed by a learned potential and then loosely by DFT, which in a few left the potential's cell as it was.", "In our tests the cohesive energies of 22 transition metals missed by 0.4 eV per atom on average, and a compound carries its elements' errors in proportion.", "The states at the Fermi level are averaged over about 0.1 eV.", "The formation energy is relative to bcc Ba, hcp Mg and fcc Au.", "Our list of phases has no other structure of this formula, so none was compared."], "structure": {"origin_choice": 2, "cell": {"a": 4.505, "c": 9.004}, "sites": [["Ba", "2c", 0.25, 0.25, 0.3304], ["Mg", "2a", 0.75, 0.25, 0], ["Au", "2c", 0.25, 0.25, 0.8143]], "relaxed_in": "r²SCAN", "before_relaxation": {"source": "a calculated one from the Open Quantum Materials Database", "space_group": "P4/nmm", "origin_choice": 2, "cell": {"a": 4.618, "c": 8.436}, "sites": [["Ba", "2c", 0.25, 0.25, 0.3401], ["Mg", "2a", 0.75, 0.25, 0], ["Au", "2c", 0.25, 0.25, 0.8031]]}}, "values": {"formation_energy_eV_per_atom": -0.583, "energy_above_hull_meV_per_atom": 1, "cohesive_energy_eV_per_atom": 2.97, "band_gap_eV": 0.0, "states_at_fermi_level_per_eV_per_atom": 0.75, "unenhanced_sommerfeld_coefficient_mJ_per_K2_per_mol_of_atoms": 1.77, "density_g_per_cm3": 6.52, "volume_Å3_per_atom": 30.45, "magnetic_order": "none", "formation_energy_with_spin_orbit_eV_per_atom": -0.596, "band_gap_with_spin_orbit_eV": 0.0, "states_at_fermi_level_with_spin_orbit_per_eV_per_atom": 0.75, "dimensions_of_bonding": 3, "is_polar": false, "nearest_neighbours_Å": {"Mg–Au": 2.81, "Ba–Au": 3.44}, "neighbours": {"Ba": "5 Au (4 at 3.44 and 1 at 4.36 Å), 4 Mg at 3.73 Å and 8 Ba (4 at 4.41 and 4 at 4.50 Å)", "Mg": "4 Au at 2.81 Å, 4 Mg at 3.19 Å and 4 Ba at 3.73 Å [distorted cuboctahedron]", "Au": "4 Mg at 2.81 Å and 5 Ba (4 at 3.44 and 1 at 4.36 Å)"}, "lowest_mixture_of_other_formulas": [{"formula": "BaMg2Au", "space_group": "Cmcm", "share_of_atoms": 0.667, "formation_energy_eV_per_atom": -0.483, "structure_is_from": "OQMD"}, {"formula": "BaAu", "space_group": "Pnma", "share_of_atoms": 0.333, "formation_energy_eV_per_atom": -0.789, "structure_is_from": "the Materials Project"}], "energy_above_that_mixture_meV_per_atom": 1}, "notes_on_the_results": {"notes": ["No lower state came from starting with parallel or opposed spins."]}, "run_times": {"relaxation_and_ground_state": ["The learned potential PET-MAD, first guess at the structure, which DFT may not use (6 atoms): 11 s on 4 vCPUs (AMD EPYC).", "Our DFT code, r²SCAN single point, 11 runs: from 6 s (6 atoms, 192 k-points, light settings) to 30 s (12 atoms, 98 k-points, spin-polarised, light settings) on 4 vCPUs (AMD EPYC), summing to 2.9 min.", "Our DFT code, r²SCAN single point (12 atoms, 96 k-points, spin-polarised, light settings): 19 s on 16 vCPUs (AMD EPYC).", "Our DFT code, r²SCAN relaxation, 2 runs (6 atoms): 17 s (192 k-points, 6 steps) and 21 s (216 k-points, 7 steps) on 4 vCPUs (AMD EPYC).", "Our DFT code, r²SCAN relaxation (6 atoms, 486 k-points, 7 steps): 13 s on 16 vCPUs (AMD EPYC).", "Our DFT code, r²SCAN single point with band energies (6 atoms, 216 k-points, bands at 126 k-points): 18 s on 4 vCPUs (AMD EPYC).", "Our DFT code, r²SCAN single point with density of states (6 atoms, 128 k-points, 1,024-point k-mesh for the density of states): 13 s on 4 vCPUs (AMD EPYC).", "Our DFT code, r²SCAN+SOC single point with density of states (6 atoms, 128 k-points, 1,024-point k-mesh for the density of states): 14 s on 16 vCPUs (AMD EPYC).", "Together these used 29 vCPU-minutes."]}}